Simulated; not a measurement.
{"formula": "RbBaVS4", "space_group": "P2_1/m", "property": "Bader charges", "method": {"name": "r²SCAN+rVV10, with Bader's analysis of the density", "program": "our DFT code", "known_error": "In our tests on over 100 crystals, our DFT code's and VASP's mean charges of an element differed by 0.01 e in the median, and by about 0.3 e at most, in perchlorates, where our DFT code's match a calculation with all the electrons."}, "notes": ["Sites are numbered by element in the order of the structure's list, and are given only where an element's atoms differ by 0.05 e or more.", "A Bader charge is not an oxidation state: in a salt it's usually smaller, and in an alloy it also counts how the atoms share the space.", "Our own script averages the atoms' charges, and gives any maximum of the density on a bond between two like atoms of a non-metal or metalloid to those atoms.", "The remaining notes are on the crystal's structure and ground state.", "The gap in r²SCAN+rVV10 is typically 20 to 30% too narrow, by our tests."], "values": {"mean_charges_e": {"Rb": 0.84, "Ba": 1.49, "V": 1.6, "S": -0.98}, "charges_of_unlike_sites_e": {"S1": -1.07, "S2": -0.97, "S3": -0.94}, "mean_basin_volumes_Å3": {"Rb": 28.2, "Ba": 26.2, "V": 9.5, "S": 33.3}}, "structure": {"cell": {"a": 6.642, "b": 6.748, "c": 9.319, "beta": 109.3}, "sites": [["Rb", "2e", 0.1688, 0.25, 0.4112], ["Ba", "2e", 0.2805, 0.25, 0.9693], ["V", "2e", 0.6753, 0.25, 0.7859], ["S", "2e", 0.8378, 0.25, 0.0308], ["S", "2e", 0.8963, 0.25, 0.6641], ["S", "4f", 0.528, 0.0026, 0.2685]], "relaxed_in": "r²SCAN+rVV10", "starting_structure": "a calculated one from the Alexandria database"}, "ground_state": {"method": "r²SCAN+rVV10", "program": "our DFT code", "energy_above_hull_meV_per_atom": 0, "magnetic_order": "none"}, "run_times": {"this_property": ["Our DFT code, r²SCAN+rVV10 single point with Bader charges (14 atoms, 96 k-points): 11 s on 16 vCPUs (Intel Xeon)."]}}